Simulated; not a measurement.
{"formula": "Cu2MgSiSe4", "space_group": "Pmn2_1", "property": "shifts of the vibrations at Γ with pressure", "method": {"name": "harmonic modes at Γ, from force constants by perturbation theory in r²SCAN, in cells with 2% less and more volume, with the shape and atoms relaxed", "program": "The DFT code, with our own scripts for the modes and their slopes", "known_error": "In our tests on 14 insulators without moments, half of 62 measured slopes, all under 10 cm⁻¹ per GPa, were met within 0.4, and nine in ten within 1.1."}, "notes": ["A Grüneisen parameter is −d ln ν/d ln V, and a slope is that times the frequency over the bulk modulus, both at zero pressure and 0 K.", "Under 50 cm⁻¹ neither a Grüneisen parameter nor a slope counts as a value, since a small error in the forces can change them much.", "In our tests, two codes' Grüneisen parameters differed by up to 0.15 for lines above 170 cm⁻¹, and mostly by up to 0.4 for those from 90 to 150, and none under 90 was compared. For a line near 90 cm⁻¹ that pressure softens fast, they were −5.9 and −4.4.", "Polar modes are taken at their transverse frequencies.", "The remaining notes are on the crystal's structure and ground state.", "r²SCAN puts Cu's and Ag's filled d levels too high, so such a compound's gap is typically 0.6 to 1.1 eV too narrow, and can close."], "values": {"highest_mode_slope_cm-1_per_GPa": 6.5, "highest_mode_gruneisen_parameter": 1.02, "least_gruneisen_parameter_of_modes_from_50_cm-1": -2.0, "modes": [{"frequency_cm-1": 45, "symmetry": "A2", "allowed_in": "Raman", "gruneisen_parameter": null, "slope_cm-1_per_GPa": null, "kinetic_energy_and_motion": "Cu 54%, Se 46%"}, {"frequency_cm-1": 57, "symmetry": "A2", "allowed_in": "Raman", "gruneisen_parameter": -2.0, "slope_cm-1_per_GPa": -1.8, "kinetic_energy_and_motion": "Se 71%, Mg 15%"}, {"frequency_cm-1": 59, "symmetry": "A1", "allowed_in": "Raman and infrared", "gruneisen_parameter": -0.8, "slope_cm-1_per_GPa": -0.8, "kinetic_energy_and_motion": "Se 49%, Cu 44%"}, {"frequency_cm-1": 63, "symmetry": "B1", "allowed_in": "Raman and infrared", "gruneisen_parameter": -1.9, "slope_cm-1_per_GPa": -1.9, "kinetic_energy_and_motion": "Se 55%, Cu 30%"}, {"frequency_cm-1": 67, "symmetry": "B1", "allowed_in": "Raman and infrared", "gruneisen_parameter": 0.5, "slope_cm-1_per_GPa": 0.5, "kinetic_energy_and_motion": "Cu 69%, Se 31%"}, {"frequency_cm-1": 69, "symmetry": "A2", "allowed_in": "Raman", "gruneisen_parameter": 0.4, "slope_cm-1_per_GPa": 0.4, "kinetic_energy_and_motion": "Cu 66%, Se 34%"}, {"frequency_cm-1": 76, "symmetry": "B2", "allowed_in": "Raman and infrared", "gruneisen_parameter": -0.1, "slope_cm-1_per_GPa": -0.1, "kinetic_energy_and_motion": "Se 51%, Cu 39%"}, {"frequency_cm-1": 78, "symmetry": "A1", "allowed_in": "Raman and infrared", "gruneisen_parameter": -0.5, "slope_cm-1_per_GPa": -0.6, "kinetic_energy_and_motion": "Se 60%, Cu 25%"}, {"frequency_cm-1": 84, "symmetry": "B2", "allowed_in": "Raman and infrared", "gruneisen_parameter": 0.0, "slope_cm-1_per_GPa": 0.1, "kinetic_energy_and_motion": "Se 56%, Cu 32%"}, {"frequency_cm-1": 86, "symmetry": "A2", "allowed_in": "Raman", "gruneisen_parameter": 0.8, "slope_cm-1_per_GPa": 1.0, "kinetic_energy_and_motion": "Cu 65%, Se 30%"}, {"frequency_cm-1": 99, "symmetry": "B1", "allowed_in": "Raman and infrared", "gruneisen_parameter": 0.8, "slope_cm-1_per_GPa": 1.2, "kinetic_energy_and_motion": "Cu 64%, Se 31%"}, {"frequency_cm-1": 103, "symmetry": "B2", "allowed_in": "Raman and infrared", "gruneisen_parameter": 0.3, "slope_cm-1_per_GPa": 0.4, "kinetic_energy_and_motion": "Se 59%, Cu 23%, Mg 15%"}, {"frequency_cm-1": 103, "symmetry": "A1", "allowed_in": "Raman and infrared", "gruneisen_parameter": 0.6, "slope_cm-1_per_GPa": 0.9, "kinetic_energy_and_motion": "Cu 44%, Se 43%"}, {"frequency_cm-1": 114, "symmetry": "A1", "allowed_in": "Raman and infrared", "gruneisen_parameter": 0.3, "slope_cm-1_per_GPa": 0.5, "kinetic_energy_and_motion": "Se 54%, Cu 24%"}, {"frequency_cm-1": 131, "symmetry": "B2", "allowed_in": "Raman and infrared", "gruneisen_parameter": 1.8, "slope_cm-1_per_GPa": 3.6, "kinetic_energy_and_motion": "Cu 69%, Se 27%; stretches Cu–Se"}, {"frequency_cm-1": 143, "symmetry": "A2", "allowed_in": "Raman", "gruneisen_parameter": 1.4, "slope_cm-1_per_GPa": 3.0, "kinetic_energy_and_motion": "Se 87%"}, {"frequency_cm-1": 149, "symmetry": "A1", "allowed_in": "Raman and infrared", "gruneisen_parameter": 2.8, "slope_cm-1_per_GPa": 6.4, "kinetic_energy_and_motion": "Cu 62%, Se 34%; stretches Cu–Se"}, {"frequency_cm-1": 152, "symmetry": "B2", "allowed_in": "Raman and infrared", "gruneisen_parameter": 1.4, "slope_cm-1_per_GPa": 3.3, "kinetic_energy_and_motion": "Se 53%, Cu 31%"}, {"frequency_cm-1": 160, "symmetry": "B1", "allowed_in": "Raman and infrared", "gruneisen_parameter": 2.1, "slope_cm-1_per_GPa": 5.2, "kinetic_energy_and_motion": "Se 59%, Cu 37%; stretches Cu–Se"}, {"frequency_cm-1": 164, "symmetry": "A1", "allowed_in": "Raman and infrared", "gruneisen_parameter": 1.2, "slope_cm-1_per_GPa": 3.0, "kinetic_energy_and_motion": "Se 92%"}, {"frequency_cm-1": 168, "symmetry": "B2", "allowed_in": "Raman and infrared", "gruneisen_parameter": 1.5, "slope_cm-1_per_GPa": 3.9, "kinetic_energy_and_motion": "Se 63%, Cu 29%; stretches Cu–Se"}, {"frequency_cm-1": 170, "symmetry": "B2", "allowed_in": "Raman and infrared", "gruneisen_parameter": 2.03, "slope_cm-1_per_GPa": 5.3, "kinetic_energy_and_motion": "Se 71%, Cu 29%; stretches Cu–Se"}, {"frequency_cm-1": 171, "symmetry": "B1", "allowed_in": "Raman and infrared", "gruneisen_parameter": 1.8, "slope_cm-1_per_GPa": 4.7, "kinetic_energy_and_motion": "Se 91%; stretches Cu–Se"}, {"frequency_cm-1": 173, "symmetry": "A1", "allowed_in": "Raman and infrared", "gruneisen_parameter": 2.02, "slope_cm-1_per_GPa": 5.3, "kinetic_energy_and_motion": "Se 51%, Cu 42%; stretches Cu–Se"}, {"frequency_cm-1": 177, "symmetry": "A2", "allowed_in": "Raman", "gruneisen_parameter": 2.78, "slope_cm-1_per_GPa": 7.5, "kinetic_energy_and_motion": "Se 57%, Cu 43%; stretches Cu–Se"}, {"frequency_cm-1": 190, "symmetry": "B1", "allowed_in": "Raman and infrared", "gruneisen_parameter": 2.34, "slope_cm-1_per_GPa": 6.8, "kinetic_energy_and_motion": "Se 63%, Cu 36%; stretches Cu–Se"}, {"frequency_cm-1": 192, "symmetry": "B2", "allowed_in": "Raman and infrared", "gruneisen_parameter": 1.82, "slope_cm-1_per_GPa": 5.3, "kinetic_energy_and_motion": "Se 81%, Cu 19%; stretches Cu–Se"}, {"frequency_cm-1": 193, "symmetry": "A2", "allowed_in": "Raman", "gruneisen_parameter": 2.16, "slope_cm-1_per_GPa": 6.4, "kinetic_energy_and_motion": "Se 72%, Cu 27%; stretches Cu–Se"}, {"frequency_cm-1": 195, "symmetry": "A1", "allowed_in": "Raman and infrared", "gruneisen_parameter": 2.08, "slope_cm-1_per_GPa": 6.2, "kinetic_energy_and_motion": "Se 69%, Cu 29%; stretches Cu–Se"}, {"frequency_cm-1": 204, "symmetry": "A2", "allowed_in": "Raman", "gruneisen_parameter": 2.09, "slope_cm-1_per_GPa": 6.5, "kinetic_energy_and_motion": "Se 67%, Cu 32%; stretches Cu–Se"}, {"frequency_cm-1": 208, "symmetry": "B1", "allowed_in": "Raman and infrared", "gruneisen_parameter": 2.16, "slope_cm-1_per_GPa": 6.9, "kinetic_energy_and_motion": "Se 69%, Cu 30%; stretches Cu–Se"}, {"frequency_cm-1": 213, "symmetry": "B2", "allowed_in": "Raman and infrared", "gruneisen_parameter": 1.44, "slope_cm-1_per_GPa": 4.7, "kinetic_energy_and_motion": "Se 95%"}, {"frequency_cm-1": 216, "symmetry": "A1", "allowed_in": "Raman and infrared", "gruneisen_parameter": 1.21, "slope_cm-1_per_GPa": 4.0, "kinetic_energy_and_motion": "Se 100%"}, {"frequency_cm-1": 256, "symmetry": "B1", "allowed_in": "Raman and infrared", "gruneisen_parameter": 2.1, "slope_cm-1_per_GPa": 8.2, "kinetic_energy_and_motion": "Mg 79%, Se 21%"}, {"frequency_cm-1": 257, "symmetry": "A2", "allowed_in": "Raman", "gruneisen_parameter": 2.08, "slope_cm-1_per_GPa": 8.2, "kinetic_energy_and_motion": "Mg 80%, Se 20%"}, {"frequency_cm-1": 266, "symmetry": "A1", "allowed_in": "Raman and infrared", "gruneisen_parameter": 1.85, "slope_cm-1_per_GPa": 7.5, "kinetic_energy_and_motion": "Mg 71%, Se 29%"}, {"frequency_cm-1": 269, "symmetry": "B2", "allowed_in": "Raman and infrared", "gruneisen_parameter": 1.78, "slope_cm-1_per_GPa": 7.3, "kinetic_energy_and_motion": "Mg 74%, Se 26%"}, {"frequency_cm-1": 286, "symmetry": "A1", "allowed_in": "Raman and infrared", "gruneisen_parameter": 1.66, "slope_cm-1_per_GPa": 7.3, "kinetic_energy_and_motion": "Mg 76%, Se 24%"}, {"frequency_cm-1": 290, "symmetry": "B2", "allowed_in": "Raman and infrared", "gruneisen_parameter": 1.64, "slope_cm-1_per_GPa": 7.3, "kinetic_energy_and_motion": "Mg 74%, Se 25%"}, {"frequency_cm-1": 389, "symmetry": "B1", "allowed_in": "Raman and infrared", "gruneisen_parameter": 1.02, "slope_cm-1_per_GPa": 6.1, "kinetic_energy_and_motion": "Si 83%, Se 16%; stretches Si–Se"}, {"frequency_cm-1": 391, "symmetry": "A1", "allowed_in": "Raman and infrared", "gruneisen_parameter": 1.04, "slope_cm-1_per_GPa": 6.2, "kinetic_energy_and_motion": "Si 82%, Se 16%; stretches Si–Se"}, {"frequency_cm-1": 397, "symmetry": "A2", "allowed_in": "Raman", "gruneisen_parameter": 0.99, "slope_cm-1_per_GPa": 6.0, "kinetic_energy_and_motion": "Si 82%, Se 16%; stretches Si–Se"}, {"frequency_cm-1": 400, "symmetry": "A1", "allowed_in": "Raman and infrared", "gruneisen_parameter": 1.05, "slope_cm-1_per_GPa": 6.4, "kinetic_energy_and_motion": "Si 83%, Se 16%; stretches Si–Se"}, {"frequency_cm-1": 408, "symmetry": "B2", "allowed_in": "Raman and infrared", "gruneisen_parameter": 0.96, "slope_cm-1_per_GPa": 6.0, "kinetic_energy_and_motion": "Si 84%, Se 15%; stretches Si–Se"}, {"frequency_cm-1": 415, "symmetry": "B2", "allowed_in": "Raman and infrared", "gruneisen_parameter": 1.02, "slope_cm-1_per_GPa": 6.5, "kinetic_energy_and_motion": "Si 83%, Se 15%; stretches Si–Se"}], "bulk_modulus_GPa": 65, "percent_change_of_axes_for_1_percent_of_volume": {"a": 0.33, "b": 0.37, "c": 0.29}}, "structure": {"cell": {"a": 7.955, "b": 6.782, "c": 6.514}, "sites": [["Cu", "4b", 0.2474, 0.177, 0], ["Mg", "2a", 0, 0.3461, 0.4889], ["Si", "2a", 0, 0.6764, 0.9913], ["Se", "2a", 0, 0.3533, 0.8868], ["Se", "2a", 0, 0.6967, 0.344], ["Se", "4b", 0.2315, 0.8409, 0.8678]], "relaxed_in": "r²SCAN", "starting_structure": "a measured one from the Crystallography Open Database"}, "ground_state": {"method": "r²SCAN", "program": "dft", "energy_above_hull_meV_per_atom": 14, "magnetic_order": "none"}, "notes_on_the_results": {"notes": ["A separate calculation of its harmonic spectrum, by frozen waves, found no imaginary mode at its own wavevectors."]}, "run_times": {"this_property": ["r²SCAN relaxation in a fixed cell, 6 runs (16 atoms, 120 k-points): from 21 s (2 steps) to 36 s (5 steps) on 16 vCPUs (AMD EPYC), summing to 3.0 min.", "r²SCAN DFPT Γ-point phonons with their ground state, 4 runs (16 atoms): from 82 s (72 k-points) to 4.8 min (280 k-points) on 16 vCPUs (AMD EPYC), summing to 14 min.", "Together these used 4.5 vCPU-hours."]}}